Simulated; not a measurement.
{"film": "amorphous In–Ga–Zn oxide (In:Ga:Zn = 2:3:1)", "defect": "one H in an oxygen vacancy", "method": "Plane-wave PAW DFT in VASP 6.6.1, with the potentials In_d, Ga_d_GW, Zn, O and H, at 450 eV, in a periodic amorphous cell of about 72 metal atoms, made self-consistent at the one k-point (¼, ¼, ¼). Each run begins with a rough one in PBEsol, which in a charged cell gives a BRMIX warning, as it starts from neutral atoms. Every run is a single point at a structure that r²SCAN relaxed in our DFT code, in a cell that a learned potential had quenched. A defect's structure is a minimum from a search about one site. It needn't be the lowest there, nor its charge the stable one. The cell has one defect for about 100 O, and a uniform background cancels any charge. Its O are matched to the perfect film's by the least movement, which also names any vacant site, and a distance from the defect is from the nearest of that site and its H. r²SCAN and LAK are meta-GGAs, and HSE06 is a screened hybrid. A quadrupole coupling, as NMR sees it, is C_Q = eQV_zz/h, where V_zz is the largest principal value in size of the electric field gradient at the nucleus, with the atoms at rest and no spin. η is that tensor's asymmetry, from 0 to 1, and near 1 the sign of C_Q means little. Q is 2.85783 for ²H, −25.58 for ¹⁷O, 772 for ¹¹⁵In, 107 for ⁷¹Ga and 122 for ⁶⁷Zn, in mb (Pyykkö, Mol. Phys. 116, 1328, 2018), the last good to 8%. The cores are frozen, so their polarisation is left out. The atoms described are any H, any hydroxyl's O, the nearest metal to any H on metal and, where electrons are trapped, the nearby metal or pair of metals whose spheres gain most s electrons in r²SCAN. Beside an H, those must also match the metals that hold the electrons in our DFT code. If that leaves no O or no metal, the most changed one is added, which is that within 4 Å whose 1s level the defect moves most, up or down. In, Ga and Zn count as bonded to O within 2.65, 2.35 and 2.5 Å, and to H within 2.45, 2.2 and 2.25, and H to O within 1.3.", "film's_making": "The film is modelled by 8 cubic, periodic and stoichiometric cells of 174 atoms, with no surface and no hydrogen of their own. A learned potential cooled each from a melt, at 10 K/ps from 1,900 to 700 K, at no pressure. r²SCAN relaxed the cells to zero pressure, though a cube keeps a shear stress of about 1 GPa, and aged them: it put a vacancy (neutral, and +2) or a proton at each O, or a hydride beside each metal atom, relaxed, undid that and relaxed again, and kept any form that was over 0.04 eV lower with no O–O or metal–metal bond. A wider search can still find lower ones. A sputtered or ALD film isn't made so, and its structure may differ.", "known_errors": "Against PySCF's r²SCAN with all electrons in 11 small molecules, the gradients at In, Ga and Zn were on average 10 to 12% too small with the usual potentials, and 2 to 4% with semicore ones, which free the next s and p shells. With either they were about 4% too small at O, and 3% too large at H. In four cells of amorphous InGaZnO₄, semicore potentials raised In's by 10%, Ga's by 9% and Zn's by 4%. No value here is corrected for that. In five defects' cells with the usual potentials, a cutoff of 600 eV or four k-points moved an element's in r²SCAN by under 1% on average. No larger cell was tried, and no second code has repeated a film.", "lab_check": "Against seven measured couplings of Zn, Ga and O in crystalline oxides and hydroxides, r²SCAN's median miss was 20%, which misses our bar of 15%, LAK's 20% and HSE06's 18%. r²SCAN's were 20 to 26% too small at three Ga, 43% at the one Zn, and up to 17% too large at three O. With semicore potentials, which we tried afterwards, its median miss was 18%. We found none at In or H, or in a film.", "series": "Quadrupole couplings: single H atoms in oxygen vacancies in amorphous In–Ga–Zn oxide (In:Ga:Zn = 2:3:1)", "cell": {"name": "cell 1, site 162", "atoms_with_no_defect": "In24 Ga36 Zn12 O102", "side_Å": 13.03, "film's_density_g/cm³": 5.81}, "charge": "+1", "hydrogen_is": "H on metal", "metals_about_the_vacant_site_in_the_perfect_film": "InGa2", "atoms_within_4_Å_of_the_defect_or_described_below,_by_their_numbers_in_this_cell,_xyz_in_Å": "the vacant site: 0.07 0.03 -0.24; H 173: 0.00 0.00 0.00; Ga 37: 0.62 1.02 1.08; In 15: 0.84 -1.79 -0.70; O 110: -1.15 -1.97 -1.41; O 144: 0.05 2.43 -1.42; O 132: 1.63 -0.26 2.13; O 135: 1.26 -0.76 -2.60; O 79: 2.68 -0.85 -0.33; Ga 27: 0.47 1.13 -2.75; O 126: -0.85 1.79 1.94; O 128: -2.83 0.03 -0.10; Ga 43: -2.29 -0.53 -1.81; O 78: 1.89 2.22 0.53; O 165: -1.32 0.69 -2.80; Ga 38: -2.55 1.16 1.38; O 116: -1.35 -1.27 2.71; O 164: 0.93 -3.04 0.98; O 138: 2.38 1.56 -2.45; Ga 58: 3.19 -0.05 -1.93; Ga 42: 3.35 -0.26 1.29; In 21: 0.46 -2.28 2.82; Ga 47: 1.84 3.13 -1.30; In 17: -1.92 3.22 -1.60", "nuclei": [{"nucleus": "²H of atom 173", "is": "an H on metal", "neighbours_(and_how_many_O_each_metal_has)": "Ga at 1.61 Å (3 O), In at 2.09 Å (5 O); nearest O at 2.68 and 2.69 Å", "C_Q_MHz": {"r²SCAN": 0.073, "LAK": 0.076, "HSE06": 0.074}, "η": {"r²SCAN": 0.22, "LAK": 0.22, "HSE06": 0.22}}, {"nucleus": "¹⁷O of atom 78", "is": "the most changed O within 4 Å", "neighbours_(and_how_many_O_each_metal_has)": "Ga at 1.84 Å (3 O), Ga at 1.89 Å (4 O), Ga at 2.04 Å (6 O)", "from_the_defect_Å": 2.95, "in_the_perfect_film": "Ga at 1.85 Å (4 O), Ga at 1.89 Å (4 O), Ga at 1.90 Å (5 O)", "moved_from_there_Å": 0.1, "in_the_perfect_film_in_r²SCAN": {"C_Q_MHz": 5.32, "η": 0.32}, "C_Q_MHz": {"r²SCAN": 5.43, "LAK": 5.09, "HSE06": 5.62}, "η": {"r²SCAN": 0.27, "LAK": 0.29, "HSE06": 0.27}}, {"nucleus": "⁷¹Ga of atom 37", "is": "the nearest metal to an H on metal", "neighbours": "O at 1.84, 1.87 and 1.94 Å; H at 1.61 Å; nearest metal Ga at 2.96 Å", "from_the_defect_Å": 1.61, "in_the_perfect_film": "O at 1.83, 1.85, 1.86 and 1.90 Å; nearest metal Ga at 2.97 Å", "moved_from_there_Å": 0.14, "in_the_perfect_film_in_r²SCAN": {"C_Q_MHz": 7.6, "η": 0.25}, "C_Q_MHz": {"r²SCAN": -14.6, "LAK": -14.5, "HSE06": -15.0}, "η": {"r²SCAN": 0.98, "LAK": 0.99, "HSE06": 0.97}}], "other_atoms_within_4_Å": {"columns": "the atom (and its neighbours), its distance from the defect in Å, C_Q in MHz in the perfect film in r²SCAN, the same here in r²SCAN, LAK and HSE06, and η here in r²SCAN", "rows": ["In 15 (5 O and 1 H, was 6 O) 2.03 217 302 299 317 0.22", "O 110 (InGa2) 2.62 4.93 5.40 4.99 5.64 0.48", "O 144 (InGa2) 2.67 5.42 4.44 4.22 4.63 0.91", "O 132 (InGa2Zn) 2.69 3.30 3.22 3.16 3.29 0.55", "O 135 (InGa3) 2.76 3.34 3.46 3.34 3.54 0.76", "O 79 (InGa2) 2.76 4.51 4.77 4.42 4.99 0.63", "Ga 27 (5 O) 2.76 11.0 -16.5 -16.6 -17.0 0.75", "O 126 (Ga3) 2.77 5.08 5.20 4.90 5.41 0.65", "O 128 (InGa2) 2.83 5.62 -6.29 -6.04 -6.43 0.83", "Ga 43 (4 O) 2.88 18.4 -16.3 -16.2 -16.8 0.78", "O 165 (InGa2) 2.98 4.29 -2.97 -2.81 -3.09 0.59", "Ga 38 (4 O) 3.13 -24.1 -22.4 -22.4 -23.2 0.84", "O 116 (In3) 3.28 3.23 3.01 2.73 3.21 0.50", "O 164 (In2Ga) 3.33 5.38 5.58 5.14 5.86 0.44", "O 138 (Ga3Zn) 3.54 2.38 -1.64 -1.57 -1.75 0.69", "Ga 58 (5 O) 3.55 -12.2 -11.7 -11.9 -12.2 0.63", "Ga 42 (4 O) 3.60 20.9 21.6 21.5 22.3 0.69", "In 21 (6 O) 3.66 336 350 348 365 0.37", "Ga 47 (6 O, was 5 O) 3.72 -13.6 -15.4 -15.7 -15.8 0.07", "In 17 (5 O) 3.99 155 153 152 161 0.57"]}, "run_times": ["r²SCAN ground state, with core levels and field gradients, in VASP, 2 runs (174 atoms): 530 to 930 s each on 16 vCPUs (AMD EPYC, Intel Xeon).", "LAK ground state, with core levels and field gradients, in VASP (174 atoms): 971 s on 16 vCPUs (AMD EPYC).", "HSE06 ground state, with core levels and field gradients, in VASP (174 atoms): 3,642 s on 16 vCPUs (AMD EPYC)."]}